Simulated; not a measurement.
{"formula": "K2Cu2MnCl6", "space_group": "C2/m", "property": "altermagnetism and spin splitting", "method": {"name": "r²SCAN+U+rVV10 (U = 1.7 eV on Mn)", "program": "dft", "known_error": "Its classing of a given order agreed with a second analysis for all 137 antiferromagnets in our tests, so it is as sure as the calculated order and structure."}, "notes": ["These values belong to the calculated collinear order, which may well not be the real one, and another order would have others.", "The remaining notes are on the crystal's structure and ground state.", "r²SCAN binds monovalent Cu in halides too weakly against divalent Cu and the metal, by 0.3 to 0.5 eV for each Cu atom in our tests against measurement. So it makes the real CuCl, CuBr and CuI unstable, and halides with less Cu too stable.", "In our tests on five chlorides and bromides, the gap in r²SCAN with a U was up to 1.5 eV too narrow.", "r²SCAN+U+rVV10 can choose the wrong magnetic order, or give one to a crystal that really has none."], "values": {"is_altermagnet": false, "largest_spin_moment_within_a_sphere_μB": 4.47}, "structure": {"cell": {"a": 12.369, "b": 7.076, "c": 7.114, "beta": 121.31}, "sites": [["K", "4i", 0.2341, 0, 0.7043], ["Cu", "4i", 0.4438, 0, 0.2867], ["Mn", "2a", 0, 0, 0], ["Cl", "4i", 0.2364, 0, 0.1413], ["Cl", "8j", 0.0501, 0.2427, 0.2943]], "relaxed_in": "r²SCAN+U+rVV10 (U = 1.7 eV on Mn)", "starting_structure": "a calculated one from the Alexandria database"}, "ground_state": {"method": "r²SCAN+U+rVV10", "program": "dft", "energy_above_hull_meV_per_atom": 50, "magnetic_order": "antiferromagnetic"}, "notes_on_the_results": {"notes": ["In the calculated order, spins are opposed in all of the Mn–Mn pairs at 7.08 Å and in 2/3 at 7.12 Å. The real crystal's pattern can be another.", "It isn't an altermagnet, since a translation takes one spin's atoms to the other's, which makes the two spins' bands the same at every k-point. None of the orders that were searched is one."]}}